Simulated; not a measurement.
{"formula": "Ca3PuTi4O12", "space_group": "Pm", "property": "relaxed structure and formation energy", "method": {"name": "r²SCAN+U (U = 1 eV on Pu and 1.4 eV on Ti)", "program": "dft", "known_error": "On 18 oxides and halides of Np and Pu in our tests, each left out of the fit of its elements' energies, it missed measured formation enthalpies by 0.04 eV per atom on average, but, partly against estimated enthalpies, it put some halides 0.05 to 0.27 too low."}, "notes": ["A learned potential took the relaxation's first steps, and DFT finished it. No distortion of lower symmetry was looked for, except any that an order of spins or orbitals brings, so the crystal may be unstable against one.", "The values with spin–orbit coupling rest on a further run, with no atom moved and the spins started along c. All the others leave it out.", "The hull is built from a list of measured and predicted phases of these elements, in the same method. Most of those were relaxed by a learned potential and then loosely by DFT, which in a few left the potential's cell as it was.", "The energies of the metals with a U, and of O₂, F₂ and Cl₂, each have a shift that is fitted to measured formation enthalpies.", "The density takes Pu's mass number as 244.", "The states at the Fermi level are averaged over about 0.1 eV.", "A label such as Ca1 counts that element's sites, in the structure's order.", "The formation energy is relative to fcc Ca, Pu's fitted energy, Ti's fitted energy and O₂'s fitted energy.", "Our list of phases has no other structure of this formula, so none was compared.", "The moments on plutonium are the spins alone, without the orbital moment, which opposes the spin and is usually as large or larger. The real moments on plutonium, and their order, may be quite different, or they may vanish. With five 5f electrons plutonium's real moment is about 1 μB at most, and with six it is zero, so a larger spin here doesn't mean a larger real moment.", "Plutonium has no stable isotope, so this crystal is radioactive.", "The formation energy isn't corrected for spin–orbit coupling.", "r²SCAN+U can choose the wrong magnetic order, or give one to a crystal that really has none."], "caution": "Some of these results are doubtful; see the notes after them.", "structure": {"cell": {"a": 5.411, "b": 7.69, "c": 5.481, "beta": 90.38}, "sites": [["Ca", "1a", 0, 0, 0], ["Ca", "1a", 0.4866, 0, 0.5048], ["Ca", "1b", 0.5019, 0.5, 0.5869], ["Pu", "1b", 0.9891, 0.5, 0.0828], ["Ti", "2c", 0.4933, 0.2462, 0.0446], ["Ti", "2c", 0.9947, 0.2471, 0.5448], ["O", "1a", 0.5689, 0, 0.073], ["O", "1a", 0.916, 0, 0.5588], ["O", "1b", 0.0696, 0.5, 0.5394], ["O", "1b", 0.4214, 0.5, 0.018], ["O", "2c", 0.1967, 0.2169, 0.2488], ["O", "2c", 0.2869, 0.2077, 0.7533], ["O", "2c", 0.7024, 0.2955, 0.3345], ["O", "2c", 0.7886, 0.2853, 0.8396]], "relaxed_in": "r²SCAN+U (U = 1 eV on Pu and 1.4 eV on Ti)", "before_relaxation": {"source": "a guess, made by putting other elements into another crystal's structure, and relaxing or resizing it with learned potentials", "space_group": "Pm", "cell": {"a": 5.388, "b": 7.674, "c": 5.505, "beta": 90.29}, "sites": [["Ca", "1a", 0, 0, 0], ["Ca", "1a", 0.4835, 0, 0.5036], ["Ca", "1b", 0.4995, 0.5, 0.5912], ["Pu", "1b", 0.9836, 0.5, 0.0917], ["Ti", "2c", 0.4898, 0.2465, 0.0461], ["Ti", "2c", 0.9923, 0.2477, 0.5468], ["O", "1a", 0.568, 0, 0.0727], ["O", "1a", 0.9129, 0, 0.5634], ["O", "1b", 0.0686, 0.5, 0.5352], ["O", "1b", 0.4124, 0.5, 0.021], ["O", "2c", 0.1931, 0.2168, 0.2499], ["O", "2c", 0.2855, 0.2073, 0.7538], ["O", "2c", 0.7001, 0.2964, 0.3352], ["O", "2c", 0.7881, 0.2899, 0.8421]]}}, "values": {"formation_energy_eV_per_atom": -3.445, "energy_above_hull_meV_per_atom": 0, "band_gap_eV": 0.0, "states_at_fermi_level_per_eV_per_atom": 0.15, "unenhanced_sommerfeld_coefficient_mJ_per_K2_per_mol_of_atoms": 0.36, "density_g_per_cm3": 5.44, "volume_Å3_per_atom": 11.4, "magnetic_order": "ferromagnetic", "kind_of_order_is_decided_in_this_method": true, "net_moment_μB_per_formula_unit": 4.0, "band_gap_with_spin_orbit_eV": 0.0, "states_at_fermi_level_with_spin_orbit_per_eV_per_atom": 0.16, "dimensions_of_bonding": 3, "is_polar": true, "nearest_neighbours_Å": {"Ti–O": 1.94, "Ca–O": 2.34, "Pu–O": 2.37}, "neighbours": {"Ca1": "10 O (8 at 2.37 to 2.62 and 2 at 3.10 Å) [2 more O at 3.34 Å]", "Ca2 and Ca3": "8 O at 2.34 to 2.72 Å [2 more O at 3.08 to 3.15 Å]", "Pu": "10 O (8 at 2.37 to 2.61 and 2 at 3.01 to 3.09 Å) [2 more O at 3.31 Å]", "Ti1 and Ti2": "6 O at 1.94 to 1.99 Å [TiO₆ octahedron]", "O1": "2 Ti at 1.94 Å (154° apart) and 2 Ca at 2.37 and 2.41 Å", "O2": "2 Ti at 1.95 Å (154° apart) and 4 Ca (1 at 2.34, 1 at 2.46 and 2 at 3.10 Å)", "O3": "2 Ti at 1.99 Å (156° apart), 1 Ca at 2.35 Å and 2 Pu at 2.54 and 3.01 Å", "O4": "2 Ti at 1.99 Å (156° apart), 1 Pu at 2.37 Å and 1 Ca at 2.41 Å", "O5 and O8": "2 Ti at 1.98 to 1.99 Å (154 to 155° apart), 2 Ca at 2.40 to 2.68 Å and 1 Pu at 2.38 to 2.61 Å", "O6": "2 Ti at 1.96 and 1.97 Å (154° apart) and 3 Ca (1 at 2.36, 1 at 2.61 and 1 at 2.69 Å)", "O7": "2 Ti at 1.98 and 1.99 Å (151° apart), 2 Ca at 2.36 and 2.72 Å and 1 Pu at 2.61 Å"}, "shortest_distances_of_other_pairs_Å": {"Ca–Ti": 3.14, "Pu–Ti": 3.19, "Ca–Pu": 3.77, "Ti–Ti": 3.79, "Ca–Ca": 3.79}, "lowest_mixture_of_other_formulas": [{"formula": "CaTiO3", "space_group": "Pnma", "share_of_atoms": 0.5, "formation_energy_eV_per_atom": -3.455, "structure_is_from": "the Materials Project"}, {"formula": "CaPuTi2O6", "space_group": "Pc", "share_of_atoms": 0.5, "formation_energy_eV_per_atom": -3.428, "structure_is_by_analogy": true}], "energy_above_that_mixture_meV_per_atom": -4}, "notes_on_the_results": {"notes": ["Through its 10 O, Ca1 shares faces with 1 Ca and 4 Ti, edges with 2 Ca, 2 Pu and 4 Ti, and corners with 9 Ca. Through its 8 O, Ca2 shares faces with 1 Ca and 2 Ti, edges with 4 Ca and 4 Ti, and corners with 1 Ca, 4 Pu and 2 Ti. Through its 8 O, Ca3 shares faces with 1 Pu and 2 Ti, edges with 2 Ca, 2 Pu and 4 Ti, and corners with 4 Ca, 1 Pu and 2 Ti. Through its 10 O, Pu shares faces with 1 Ca and 4 Ti, edges with 4 Ca and 4 Ti, and corners with 5 Ca and 4 Pu. Through its 6 O, Ti1 shares faces with 3 Ca and 1 Pu, edges with 1 Ca and 1 Pu, and corners with 2 Ca and 6 Ti (Ti–O–Ti 151 to 156°). Through its 6 O, Ti2 shares faces with 1 Ca and 1 Pu, edges with 5 Ca and 1 Pu, and corners with 6 Ti (Ti–O–Ti 151 to 156°).", "The relaxed crystal is itself among the listed phases, one built by analogy with a form of Ca₃YTi₄O₁₂.", "Occupations of the f and d shells' natural orbitals, out of 1 for each spin, with U = 1 eV on Pu and 1.4 eV on Ti: Pu, majority 0.99 × 3, 0.98 × 2, 0.07, 0.06 and minority 0.05, 0.04, 0.03 × 2, 0.02 × 3; Ti1, majority 0.30, 0.28, 0.27, 0.23, 0.18 and minority 0.27 × 2, 0.16, 0.15 × 2; Ti2, majority 0.33, 0.28 × 2, 0.21, 0.19 and minority 0.27 × 2, 0.16, 0.15, 0.14. These 5f orbitals are found without spin–orbit coupling, which would mix them, so the real states are combinations of them.", "The electrons with a U may settle in several states, and this is the lowest that a search found in this cell.", "Its Fermi level lies about 0.7 eV above a gap of about 0.3 eV, with 1 electron between them for every 20 atoms.", "The crystal comes out as a metal with its U, which suits insulators: a U favours moments, and an order of charges or orbitals that would open a gap can be missed."]}, "run_times": {"relaxation_and_ground_state": ["The learned potential PET-OMat, first guess at the structure, which DFT may not use (20 atoms): 10 s on 4 vCPUs (AMD EPYC).", "r²SCAN+U single point, 4 runs (20 atoms, spin-polarised): from 49 s (24 k-points, light settings) to 3.7 min (36 k-points) on 4 vCPUs (Intel Xeon), summing to 7.7 min.", "r²SCAN+U single point, 45 runs (spin-polarised): from 37 s (20 atoms, 108 k-points, light settings) to 7.9 min (40 atoms, 200 k-points) on 16 vCPUs (Intel Xeon), summing to 1.9 h.", "r²SCAN+U search for the lowest filling of the orbitals, 2 runs (20 atoms, 12 k-points, spin-polarised, light settings): 36 to 56 s each on 4 vCPUs (Intel Xeon).", "r²SCAN+U relaxation, 3 runs (spin-polarised, 7 steps): from 9.3 min (20 atoms, 180 k-points) to 18 min (20 atoms, 400 k-points) on 16 vCPUs (Intel Xeon), summing to 43 min.", "r²SCAN+U single point with band energies, 2 runs (20 atoms, 400 k-points, spin-polarised): 4.6 min (bands at 5 k-points) and 5.6 min (bands at 260 k-points) on 16 vCPUs (Intel Xeon).", "r²SCAN+U single point with density of states (20 atoms, 108 k-points, 864-point k-mesh for the density of states, spin-polarised): 5.3 min on 16 vCPUs (Intel Xeon).", "r²SCAN+U+SOC single point with density of states (20 atoms, 108 k-points, 864-point k-mesh for the density of states): 38 min on 16 vCPUs (Intel Xeon).", "Together these used 57 vCPU-hours."]}}